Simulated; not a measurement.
{"formula": "BaBe2Si2O7", "space_group": "Pmn2_1", "property": "Bader charges", "method": {"name": "r²SCAN, with Bader's analysis of the density", "program": "our DFT code", "known_error": "In our tests on over 100 crystals, our DFT code's and VASP's mean charges of an element differed by 0.01 e in the median, and by about 0.3 e at most, in perchlorates, where our DFT code's match a calculation with all the electrons."}, "notes": ["A Bader charge is not an oxidation state: in a salt it's usually smaller, and in an alloy it also counts how the atoms share the space.", "Our own script averages the atoms' charges, and gives any maximum of the density on a bond between two like atoms of a non-metal or metalloid to those atoms.", "The remaining notes are on the crystal's structure and ground state.", "The gap in r²SCAN is typically 20 to 30% too narrow, by our tests."], "structure": {"cell": {"a": 11.648, "b": 4.918, "c": 4.675}, "sites": [["Ba", "2a", 0, 0.2027, 0], ["Be", "4b", 0.2491, 0.8308, 0.007], ["Si", "4b", 0.1285, 0.675, 0.5209], ["O", "2a", 0, 0.7751, 0.4093], ["O", "4b", 0.133, 0.7302, 0.8603], ["O", "4b", 0.1394, 0.3553, 0.4522], ["O", "4b", 0.2231, 0.8663, 0.3579]], "relaxed_in": "r²SCAN", "starting_structure": "a measured one from the Crystallography Open Database"}, "values": {"mean_charges_e": {"Ba": 1.69, "Be": 1.76, "Si": 3.32, "O": -1.69}, "mean_basin_volumes_Å3": {"Ba": 23.7, "Be": 1.4, "Si": 2.7, "O": 14.6}}, "ground_state": {"method": "r²SCAN", "program": "our DFT code", "energy_above_hull_meV_per_atom": 0, "magnetic_order": "none"}, "run_times": {"this_property": ["Our DFT code, r²SCAN single point with Bader charges (24 atoms, 168 k-points): 13 s on 16 vCPUs (AMD EPYC)."]}}